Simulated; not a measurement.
{"formula": "Ba2PdCuP2", "space_group": "P-6m2", "property": "optical response and colour of a metal", "method": {"name": "r²SCAN", "program": "dft", "known_error": "In our tests on 21 metals, its reflectance near 633 nm missed the measured one by 4 percentage points in the median, but by 19 to 28 in copper, TiN and AuAl₂, and in an earlier test by 38 in VN."}, "notes": ["The spectrum is that of independent particles, without local fields or spin–orbit coupling. The free electrons' damping isn't calculated, but taken as 0.1 eV. The transitions between bands are smeared by 0.1 eV, and their lifetimes, which would smooth peaks and dips, are left out.", "A reflectance is a flat surface's at normal incidence, and the colour is that of its mirror reflection in daylight. They and ε are means over polarisations. The film is free-standing and has that mean ε, and the sunlight is AM1.5G. The sphere is far smaller than the wavelength, and a value for a range is a mean over photon energy. The dip is the lowest clear local minimum from 390 to 750 nm, and its place is only rough.", "The lowest plasmon is taken as the first energy at which ε₁ rises through zero with an ε₂ under 2, or under 5 if that zero is sharp. The strongest peak of energy loss can lie far higher. Over 8 eV ε₁ often grazes zero, so the plasmon can be many eV wide, and another zero could have counted. Its energy hasn't been tested against measurement."], "values": {"unscreened_plasma_energy_of_free_electrons_eV": 3.29, "least_unscreened_plasma_energy_over_polarisations_eV": 0.18, "polarisation_of_plasmon_and_onset": "across c", "lowest_plasmon_eV": 11.87, "interband_onset_eV": null, "reflectance_percent": {"450 nm": 32, "550 nm": 36, "633 nm": 32, "650 nm": 32}, "permittivity_at_633_nm": {"ε1": 5.5, "ε2": 7.0}, "dip_in_reflectance": {"wavelength_nm": 720, "reflectance_percent": 29}, "interband_ε2": {"0.5 eV": 8.5, "0.75 eV": 5.0, "1 eV": 14, "1.25 eV": 6.8, "1.5 eV": 4.7, "2 eV": 6.9, "3 eV": 7.1, "5 eV": 7.3}, "colour_CIELAB": {"L*": 65, "a*": -4, "b*": 3, "C*": 5}, "sunlight_absorbed_by_an_opaque_piece_percent": 60, "daylight_through_a_10_nm_film_percent": 49, "width_of_hyperbolic_range_eV": 0.43, "absorption_of_a_small_sphere_in_water_um2_per_um3": {"400 to 700 nm": 18, "700 to 1350 nm": 10}, "mean_interband_ε2_from_800_to_2500_nm": 8.3}, "structure": {"cell": {"a": 4.203, "c": 9.38}, "sites": [["Ba", "2g", 0, 0, 0.2497], ["Pd", "1c", "1/3", "2/3", 0], ["Cu", "1f", "2/3", "1/3", 0.5], ["P", "1d", "1/3", "2/3", 0.5], ["P", "1e", "2/3", "1/3", 0]], "relaxed_in": "r²SCAN", "starting_structure": "a calculated one from the Open Quantum Materials Database"}, "ground_state": {"method": "r²SCAN", "program": "dft", "energy_above_hull_meV_per_atom": 11, "magnetic_order": "none"}, "notes_on_the_results": {"notes": ["The free electrons' plasma energy is 3.29 eV (4.0 across c and 0.2 along c). The plasmon is given for light polarised across c, where the crystal conducts best. That polarisation's ε₁ first rises through zero at 1.57 eV, but with an ε₂ of 5.5 that is too damped to count as a plasmon. The lowest zero that is sharp, or has little loss, is the plasmon at 11.87 eV.", "Up to 8 eV, the mean ε₂ of the transitions between bands has local peaks of 14 at 1.0 eV, 8.0 at 2.2 eV and 7.8 at 4.3 eV. For light polarised across c, the ε₂ of the transitions between bands is already over 1 at 0.3 eV, the lowest energy that is looked at, so no onset is given. A clear window, in which it stays under 1 just above the plasmon, is looked for only where the plasmon lies under 5 eV.", "Between 0.5 and 5 eV, a small sphere of it in water absorbs with its most prominent peak at 1.43 eV, where its cross-section for each volume is 21 μm² per μm³ and ε is −3.3 + 5.0i for the polarisation that absorbs most. By 5 eV that cross-section has risen further, to 50. The sphere's plasmon needs ε₁ near −3.5 and a small ε₂.", "From 0.3 eV, the lowest energy that is looked at, to 0.73 eV the crystal is hyperbolic: ε₁ is negative for one polarisation and positive for another, and in both larger in size than ε₂. The loss matters least at 0.52 eV, where ε is −46 + 23i across c and 11 + 0.15i along c. Its upper end is set by the negative ε₁, and just beyond it ε is −11 + 11i across c."]}, "run_times": {"this_property": ["r²SCAN single point with independent-particle optics (6 atoms, 500 k-points, 90 bands, k·p interpolation between the k-points): 55 s on 4 vCPUs (AMD EPYC)."]}}